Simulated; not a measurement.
{"material": "amorphous C₄₆Si₂₃H₁₇N₁₄ at 1.939 g/cm³", "family": "covalent amorphous films", "design": {"base": "C", "second": "H", "second_percent": 17, "third": "N", "third_percent": 14, "fourth": "Si", "fourth_percent": 23, "packing": 70}, "nominal_atomic_percent": {"C": 46.0, "H": 17.0, "N": 14.0, "Si": 23.0}, "method": "One cell of this glass, which learned potentials quenched from the melt and DFT then relaxed. One cell's values scatter about the glass's. Springs hindered gas molecules from forming while it was hot, and where there is Si they also hinder any O from bonding to C or H. The density is an input. So fast a quench leaves far more dangling bonds than a real film has, and the composition may really crystallise or unmix. VASP then calculated the cells in r²SCAN+rVV10 at one k-point, without spin. A cell counts as relaxed if no force is over 0.15 eV/Å. A learned potential proposes how the ions follow a strain or a field, and directions in which it slides are pinned. That can leave one cell's modulus a fifth too high. The moduli are Voigt's averages, an upper bound. Neighbours are counted within 0.4 Å of the sum of their covalent radii but not across four-membered rings, and their means are over the atoms other than hydrogen. The mean bond length averages each kind of bond's median, and leaves out bonds to hydrogen. The formation energy is from the elements' crystals and molecules, whose runs had their own cutoff and k-meshes, with no correction. The electrons' responses are plain r²SCAN's. The spectrum is of independent electrons on a finer mesh, with the empty bands raised by HSE06's shift. The index is at 633 nm, from ε∞ in a finite field, with that spectrum's dispersion. A defect's absorption can pull a cell's index below √ε∞.", "check_against_measurements": {"summary": "Against measurements on deposited films, at their measured densities, this method's mean error, and its root-mean-square error in a change, were: Young's modulus 15% high and 31% (9 cases, and 4 with no value); index 31% high and 76% (10 cases, and 7 with no value); dielectric constant κ 4% low and 23% (13 cases, and 1 with no value). Over amorphous materials of all sorts, they were 1% high and 2% for 50 bond lengths, and 1% high and 13% for 53 coordination numbers. The index did no better than predicting no change. No formation energy or thermal conductivity was compared.", "properties": {"Young's modulus": {"bar": "missed, with an error in a change of 31%, against a bar of 22% and 143% for predicting no change", "least_change_taken_as_resolved": "37%"}, "dielectric constant κ": {"bar": "missed, with an error in a change of 23%, against a bar of 15% and 40% for predicting no change", "least_change_taken_as_resolved": "27%"}, "mean bond length": {"bar": "missed, with an error in a change of 2.7% among films, against a bar of 2% and 22% for predicting no change", "least_change_taken_as_resolved": "4%"}, "mean coordination number": {"bar": "missed, with an error in a change of 13% (15% among films), against a bar of 10% and 69% for predicting no change", "least_change_taken_as_resolved": "17%"}}, "failed": {"refractive index": "an error in a change of 76%, against a bar of 3.5% and 18% for predicting no change"}}, "atoms_in_the_cell": {"C": 53, "H": 20, "N": 16, "Si": 26}, "density_g_per_cm3": 1.939, "youngs_modulus_gpa": 108.124, "mean_coordination": 3.242, "mean_bond_length_angstrom": 1.695, "formation_energy_ev_per_atom": 0.056, "pressure_gpa": -1.285, "bulk_modulus_gpa": 76.488, "shear_modulus_gpa": 42.757, "hse06_gap_between_levels_at_gamma_ev": 0.382, "failures": ["It gave no response to a field. Its gap in r²SCAN is under 0.25 eV, which is too narrow for a finite field."], "structure_from_the_learned_potential": {"cubic_cell_side_angstrom": 11.133, "positions_angstrom": {"C": [[2.554, 4.629, 5.955], [8.246, 1.304, 5.672], [2.949, 10.666, 10.862], [11.102, 9.551, 6.999], [5.087, 8.51, 8.784], [8.246, 8.563, 3.836], [8.885, 3.88, 7.611], [6.204, 5.348, 5.364], [10.609, 7.547, 10.106], [3.833, 0.228, 7.246], [8.433, 5.214, 1.383], [10.278, 1.999, 4.405], [10.418, 7.095, 7.105], [2.014, 7.157, 1.678], [9.555, 1.643, 5.604], [1.53, 11.066, 0.093], [5.827, 0.624, 2.97], [9.794, 4.777, 7.36], [3.254, 2.043, 1.12], [11.103, 2.603, 9.13], [2.832, 3.291, 6.654], [4.92, 11.049, 2.255], [7.257, 7.549, 4.058], [5.66, 1.052, 10.666], [6.371, 0.284, 4.317], [3.99, 9.181, 9.377], [2.553, 5.427, 8.677], [2.347, 6.043, 1.005], [0.658, 7.213, 10.128], [1.536, 7.555, 6.584], [3.793, 3.272, 1.373], [3.922, 0.403, 8.546], [0.013, 3.045, 4.418], [6.56, 3.93, 2.644], [4.035, 0.062, 5.982], [6.366, 2.015, 0.363], [3.139, 4.91, 4.813], [10.908, 10.389, 9.405], [3.88, 8.247, 5.824], [0.495, 9.972, 8.336], [6.479, 6.893, 3.127], [2.678, 8.118, 6.159], [0.243, 8.062, 6.841], [1.179, 2.811, 9.11], [7.381, 1.194, 4.541], [3.927, 6.172, 9.335], [5.025, 7.13, 8.894], [0.293, 10.653, 10.754], [7.88, 4.686, 2.483], [10.756, 5.695, 7.161], [3.739, 5.09, 3.663], [5.168, 8.523, 5.627], [3.566, 10.46, 9.497]], "H": [[9.39, 7.395, 7.261], [10.783, 4.576, 2.244], [1.653, 8.063, 1.192], [8.418, 4.817, 3.423], [10.034, 9.76, 6.897], [3.814, 2.922, 6.351], [2.087, 7.216, 2.764], [4.519, 10.138, 2.708], [1.554, 9.787, 8.469], [6.264, 0.16, 10.444], [3.03, 9.683, 0.212], [0.144, 3.603, 5.341], [3.336, 0.365, 5.21], [2.1, 2.544, 6.329], [6.6, 7.188, 2.084], [9.363, 5.759, 1.51], [0.505, 10.094, 6.212], [3.461, 8.499, 10.037], [10.117, 1.731, 6.53], [8.65, 9.088, 4.701]], "N": [[8.558, 2.014, 2.029], [4.232, 3.252, 9.322], [6.708, 10.492, 7.08], [7.245, 7.555, 7.322], [6.384, 4.864, 8.514], [6.329, 2.162, 7.805], [8.882, 0.472, 10.941], [9.894, 10.722, 2.379], [7.91, 6.565, 9.974], [8.706, 1.067, 8.422], [8.161, 9.337, 9.243], [6.011, 4.767, 11.085], [0.255, 2.031, 1.917], [6.517, 4.212, 5.849], [9.056, 8.943, 0.738], [8.551, 3.334, 10.389]], "Si": [[6.753, 6.515, 8.626], [8.178, 1.97, 0.35], [1.563, 1.383, 1.112], [7.061, 2.096, 2.95], [9.293, 2.668, 8.97], [2.739, 3.586, 8.513], [9.967, 1.32, 2.707], [7.452, 0.924, 7.269], [9.079, 10.853, 9.379], [6.807, 9.101, 8.103], [5.621, 3.523, 1.088], [9.917, 10.544, 0.652], [5.62, 5.303, 3.588], [8.94, 9.262, 2.415], [2.756, 4.587, 2.136], [4.246, 0.555, 0.653], [5.064, 4.718, 9.651], [6.98, 3.744, 7.416], [6.511, 7.228, 5.759], [1.587, 5.767, 7.064], [5.075, 1.789, 9.013], [5.638, 10.315, 5.66], [2.228, 6.277, 10.271], [8.841, 8.036, 10.318], [0.629, 3.592, 2.742], [7.749, 4.979, 10.847]]}}, "structure_relaxed_by_dft": {"cubic_cell_side_angstrom": 11.133, "positions_angstrom": {"C": [[2.555, 4.614, 5.925], [8.226, 1.279, 5.644], [2.962, 10.663, 10.86], [11.063, 9.541, 6.998], [5.074, 8.514, 8.779], [8.197, 8.586, 3.841], [8.885, 3.883, 7.586], [6.177, 5.354, 5.349], [10.644, 7.564, 10.116], [3.786, 0.256, 7.251], [8.423, 5.223, 1.418], [10.296, 1.97, 4.434], [10.443, 7.09, 7.229], [2.098, 7.164, 1.676], [9.542, 1.615, 5.612], [1.549, 11.075, 0.102], [5.771, 0.554, 3.028], [9.813, 4.762, 7.321], [3.273, 2.041, 1.102], [11.111, 2.616, 9.133], [2.818, 3.262, 6.609], [4.912, 10.982, 2.247], [7.22, 7.563, 4.047], [5.699, 1.054, 10.646], [6.338, 0.257, 4.348], [3.947, 9.179, 9.328], [2.508, 5.407, 8.663], [2.346, 6.017, 1.008], [0.698, 7.239, 10.147], [1.527, 7.554, 6.555], [3.792, 3.283, 1.326], [3.927, 0.413, 8.549], [0.048, 3.005, 4.462], [6.526, 3.942, 2.634], [3.996, 0.108, 5.984], [6.388, 1.996, 0.473], [3.137, 4.903, 4.783], [10.922, 10.396, 9.411], [3.872, 8.269, 5.837], [0.488, 9.968, 8.325], [6.432, 6.939, 3.095], [2.65, 8.128, 6.112], [0.229, 8.058, 6.88], [1.19, 2.806, 9.078], [7.349, 1.191, 4.515], [3.938, 6.191, 9.338], [5.034, 7.137, 8.885], [0.316, 10.667, 10.749], [7.864, 4.663, 2.504], [10.781, 5.677, 7.154], [3.729, 5.078, 3.624], [5.16, 8.528, 5.669], [3.548, 10.468, 9.493]], "H": [[9.421, 7.371, 7.463], [10.788, 4.604, 2.336], [1.773, 8.083, 1.182], [8.4, 4.752, 3.456], [9.986, 9.73, 6.921], [3.793, 2.866, 6.302], [2.203, 7.237, 2.761], [4.511, 10.035, 2.628], [1.557, 9.78, 8.428], [6.29, 0.143, 10.438], [3.038, 9.677, 0.211], [0.196, 3.559, 5.387], [3.349, 0.438, 5.175], [2.062, 2.52, 6.32], [6.517, 7.273, 2.055], [9.38, 5.726, 1.559], [0.436, 10.082, 6.184], [3.391, 8.488, 9.972], [10.087, 1.684, 6.551], [8.592, 9.103, 4.722]], "N": [[8.569, 2.03, 2.056], [4.243, 3.258, 9.297], [6.701, 10.503, 7.119], [7.269, 7.583, 7.321], [6.393, 4.877, 8.447], [6.331, 2.171, 7.781], [8.908, 0.515, 10.95], [9.911, 10.716, 2.389], [7.936, 6.581, 9.973], [8.715, 1.099, 8.424], [8.178, 9.36, 9.259], [6.018, 4.796, 11.04], [0.248, 2.025, 1.941], [6.502, 4.193, 5.784], [9.079, 8.962, 0.732], [8.564, 3.375, 10.415]], "Si": [[6.782, 6.52, 8.612], [8.176, 2.004, 0.376], [1.584, 1.35, 1.198], [6.981, 2.053, 2.861], [9.285, 2.718, 8.995], [2.753, 3.567, 8.483], [9.955, 1.314, 2.73], [7.45, 0.936, 7.272], [9.083, 10.887, 9.39], [6.823, 9.112, 8.131], [5.64, 3.538, 1.041], [9.919, 10.565, 0.665], [5.614, 5.332, 3.566], [8.946, 9.254, 2.425], [2.731, 4.554, 2.127], [4.305, 0.554, 0.636], [5.085, 4.728, 9.605], [6.989, 3.74, 7.352], [6.495, 7.219, 5.77], [1.585, 5.766, 7.024], [5.113, 1.786, 9.024], [5.611, 10.337, 5.712], [2.263, 6.271, 10.263], [8.862, 8.057, 10.318], [0.621, 3.573, 2.779], [7.766, 5.004, 10.865]]}}, "run_times": ["melt and quenches on learned NEPs in LAMMPS, and an anneal on PET-MAD-S 1.6, 6 runs (112 to 117 atoms): 3,114 to 5,223 s each on 4 vCPUs (AMD EPYC, Intel Xeon).", "r²SCAN+rVV10 relaxation in VASP, 6 runs (112 to 117 atoms): 473 to 1,758 s each on 16 vCPUs (AMD EPYC, Intel Xeon).", "r²SCAN response to a field in VASP, with no result, 3 runs: 85 to 118 s each on 16 vCPUs (AMD EPYC).", "r²SCAN+rVV10 elastic constants in VASP, 6 runs (112 to 117 atoms): 1,174 to 3,823 s each on 16 vCPUs (AMD EPYC).", "HSE06 levels in VASP, 4 runs (112 to 116 atoms): 110 to 753 s each on 16 vCPUs (AMD EPYC, Intel Xeon).", "r²SCAN optical spectrum in VASP, 4 runs (112 to 116 atoms): 414 to 563 s each on 16 vCPUs (AMD EPYC, Intel Xeon).", "r²SCAN response to a field in VASP (112 atoms): 1,799 s on 16 vCPUs (AMD EPYC).", "a step, with no result: 9,985 s on 16 vCPUs (AMD EPYC)."]}